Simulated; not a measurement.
{"formula": "CrPd6Sn", "space_group": "P4/mmm", "property": "electric field gradients and quadrupole couplings", "method": {"name": "r²SCAN", "program": "our DFT code", "known_error": "In our tests on 74 crystals, none a known magnet or with a U, 83 quadrupole couplings lay typically 10% from the measured ones, but small ones can be far off, and in four salts with nearly degenerate d orbitals Fe's Mössbauer splittings were mostly 1.6 to 3 times too large."}, "notes": ["The gradients are for atoms at rest. Vzz is the tensor's principal value of largest size. A coupling is the size of eQVzz/h, for the isotope's tabulated quadrupole moment Q (Stone, IAEA, INDC(NDS)-0833, 2021). A site's number counts its element's sites in the structure's order.", "Spin–orbit coupling is left out, which can move the gradients at and beside Sn. In our tests it moved some heavy elements' by next to nothing, and Bi's in Bi₂Se₃ by over half.", "The gradients are those of the magnetic state, whose order, uneven filling of the orbitals or slight distortion can give a site a gradient or an asymmetry that the structure's symmetry forbids. Where it makes a site's atoms differ, the largest is given. An NQR line leaves out the hyperfine field of that order, which would split it.", "The remaining notes are on the crystal's structure and ground state.", "r²SCAN puts the magnetic metals Cr, Fe and Co too low in energy beside many of their compounds, so one that has been made can seem unstable, most of all where that element is among its competing phases.", "r²SCAN can give a metal moments that are too large, or that the real one lacks, and can choose the wrong order."], "caution": "Some of these results are doubtful; see the notes after them.", "structure": {"cell": {"a": 3.968, "c": 7.826}, "sites": [["Cr", "1a", 0, 0, 0], ["Pd", "1c", 0.5, 0.5, 0], ["Pd", "1d", 0.5, 0.5, 0.5], ["Pd", "4i", 0, 0.5, 0.2442], ["Sn", "1b", 0, 0, 0.5]], "relaxed_in": "r²SCAN", "starting_structure": "a calculated one from the Alexandria database"}, "values": {"sites": {"Cr": {"Vzz_1e21_V_per_m2": -0.04, "asymmetry": 0.0, "Vzz_axis": "along c", "isotope": "53Cr", "quadrupole_coupling_size_MHz": 0.145, "highest_NQR_line_MHz": 0.073}, "Pd1": {"Vzz_1e21_V_per_m2": -4.45, "asymmetry": 0.0, "isotope": "105Pd", "quadrupole_coupling_size_MHz": 71.0, "highest_NQR_line_MHz": 21.3}, "Pd2": {"Vzz_1e21_V_per_m2": -6.76, "asymmetry": 0.0, "isotope": "105Pd", "quadrupole_coupling_size_MHz": 108, "highest_NQR_line_MHz": 32.4}, "Pd3": {"Vzz_1e21_V_per_m2": -5.89, "asymmetry": 0.07, "isotope": "105Pd", "quadrupole_coupling_size_MHz": 93.9, "highest_NQR_line_MHz": 28.1}, "Sn": {"Vzz_1e21_V_per_m2": -0.81, "asymmetry": 0.0}}}, "ground_state": {"method": "r²SCAN", "program": "our DFT code", "energy_above_hull_meV_per_atom": 21, "magnetic_order": "antiferromagnetic"}, "notes_on_the_results": {"notes": ["At Cr, a coarser mesh of k-points changes the gradient by 36%.", "By Löwdin's projections, Cr's d orbitals hold 4.83 electrons, and dxy + dx²−y² − (dxz + dyz)/2 − dz² is 0.00, with z along the axis of Vzz. These counts move charge from anions to cations, so they compare only between sites with like neighbours, and to about 0.03 electron. A positive imbalance makes Vzz more positive, but uneven p orbitals, which aren't counted, often outweigh it.", "The gradient at Pd1, Pd2 and Pd3 is what is left of large parts that cancel. In our repeats of gradients over 0.3 × 10²¹ V/m² that passed our other checks, our DFT code's and VASP's sizes differed by over a quarter at 3 of 36 sites of Pd and 12 of 55 of Pt.", "At Pd1, Pd2, Pd3 and Sn, a coarser mesh of k-points may change the gradient by up to a quarter, or by 0.04 × 10²¹ V/m² where it is small."]}, "run_times": {"this_property": ["Our DFT code, r²SCAN single point with electric field gradients, 2 runs (16 atoms, spin-polarised): 51 s (392 k-points) and 2.1 min (768 k-points) on 16 vCPUs (AMD EPYC).", "Our DFT code, r²SCAN single point (16 atoms, 392 k-points, spin-polarised): 57 s on 16 vCPUs (AMD EPYC).", "Together these used 62 vCPU-minutes."]}}